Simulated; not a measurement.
{"title": "SiHCl* → SiCl* + H*, bridging the two atoms of one dimer (Si and Si) on Si₀.₅Ge₀.₅(001)-2×1, strained to the lattice of Si (−2.0%)", "sort": "decomposition of an adsorbed fragment", "process": "epitaxy on Si₀.₅Ge₀.₅ from the vapour, or its doping, pretreatment or contamination", "equation": "SiHCl* → SiCl* + H*", "surface": "Si₀.₅Ge₀.₅(001)-2×1, strained to the lattice of Si (−2.0%): rows of dimers, eight to a cell. It is clean but for the reacting site. The site is the two atoms of one dimer (Si and Si), which the group bridges. In the equation, * marks a group on the surface.", "series": [{"series": "decomposition of an adsorbed fragment, as the reaction changes (crystal: Si₀.₅Ge₀.₅; face: (001)-2×1; cover of the other sites: none; strain: that of growth on Si; bridging the two atoms of one dimer (Si and Si))", "what_changes": "the reaction", "here": "SiHCl* → SiCl* + H*"}, {"series": "decomposition of an adsorbed fragment, as the crystal changes (reaction: SiHCl* → SiCl* + H*; face: (001)-2×1; cover of the other sites: none; strain: that of growth on Si; bridging the two atoms of one dimer (Si and Si))", "what_changes": "the crystal", "here": "Si₀.₅Ge₀.₅"}, {"series": "decomposition of an adsorbed fragment, as the site changes (reaction: SiHCl* → SiCl* + H*; crystal: Si₀.₅Ge₀.₅; face: (001)-2×1; cover of the other sites: none; strain: that of growth on Si)", "what_changes": "the site", "here": "bridging the two atoms of one dimer (Si and Si)"}], "method": {"slab": "The slab has 7 atomic layers, and was built, before its strain, at the weighted mean of the r²SCAN+rVV10 lattice constants of Si and Ge. Its atoms are in one fixed random arrangement, apart from the site's, and other arrangements would give other values. Its lowest two layers are held, as is the underside's ending of H. The top's reconstruction and cover were chosen, and weren't tested against others. For this record DFT relaxed all but the 64 held atoms of the slab's 147 (Ge₅₅Si₅₈H₃₃Cl), in a periodic cell of 15.37 by 15.37 Å at 90° (2.36 nm²) that is 25 Å high.", "dft": "Plane-wave PAW DFT in our DFT code, with a cutoff of 510 eV (around which the plane waves fade out), the single k-point (0.25, 0.25), Gaussian smearing of 0.02 eV and a dipole correction. Structures were converged on r²SCAN+rVV10's own forces, to 0.03 eV/Å unless a doubt says otherwise, by our optimiser, in which a learned potential only chooses the next point. Each energy is then a single point with a search for lower electronic states, magnetic ones included. The values in HSE06-D3(BJ), rev-vdW-DF2 and RPBE are such single points on r²SCAN+rVV10's structures, and not those methods' own minima or saddles. RPBE has no dispersion term, so can put a state that dispersion binds, as it does a large adsorbed molecule, far too high.", "search": "Paths were searched with the potential PET-MAD (PET-MAD-S 1.6, learned from r²SCAN without spin), with D3(BJ) added. From 4 choices of reacting atoms it relaxed 97 poses with the bonds half made, tried to climb from 7 of them to saddles, and drove the bonds from 10 other starts, and found 10 paths, repeats included. The choices were of these sorts: the group's H moves to a surface Ge atom that is two bonds from its site; the group's H moves to a surface Si atom that is two bonds from its site. 2 of the lowest paths were then tried in DFT. The record gives one that runs downhill from the gas if there is one, and otherwise the lowest, preferring those without side reactions. Each saddle has a negative curvature in DFT, and was followed down on both sides. A lower path, or another reaction altogether, may exist.", "zero_point_terms": "They are harmonic, from the vibrations of 9 atoms at and around the reacting bonds, with all the others held. Each is for r²SCAN+rVV10's own states, and needn't suit a method whose value is between others.", "warnings": "The optimiser's points go through the program's interface for dynamics, which can warn of a trajectory's energy whenever the search jumps to an unrelated structure. A real change of electronic state at a given structure shows against its single point, and is then listed as a doubt."}, "known_errors": ["This sort of step missed our check against measurements. Against a barrier that we estimated from the measured lifetime of SiH₃ on Si(001) and an assumed prefactor, with zero-point terms added and the lowest of our mechanisms, r²SCAN+rVV10 was 0.34 eV too low (36% of its size). On the same structures the error was 0.34 eV (37%) in HSE06-D3(BJ), 0.53 eV (56%) in rev-vdW-DF2, 0.40 eV (43%) in RPBE.", "In 94 random steps of this kind, a second search with two to four times the tries found a path more than 0.1 eV lower, or one with no barrier, in 6, where barriers averaged 1.0 eV. Six slower ones hadn't ended, and neither search can find a mechanism that wasn't among its routes.", "On our structures, mostly of non-metals, VASP's single points repeated 133 of r²SCAN+rVV10's barriers to 0.008 eV on average (1% of their mean size), and 159 reaction energies to 0.012 eV (1%). A finer k-mesh moved such values by under 0.01 eV on average (under 1%), and by 0.17 eV at most.", "Energies are electronic ones, extrapolated to no smearing, with no zero-point, thermal or entropy terms and no spin–orbit coupling. They hold for this slab and coverage, and the slab's size wasn't varied for this case."], "reacting_bonds": {"site_and_mechanism": "the group's H moves to a surface Si atom that is two bonds from its site", "bonds_to_form": ["H147–Si8"], "bonds_to_break": ["Si145–H147"]}, "outcome": "One saddle was found on the path.", "values": [{"quantity": "barrier", "definition": "The energy of the saddle less that of the surface before the step.", "eV": {"r²SCAN+rVV10": 1.18, "HSE06-D3(BJ)": 1.36, "rev-vdW-DF2": 1.07, "RPBE": 1.14}, "agreement": "The slab's 3 methods with dispersion span 0.29 eV, or 25% of r²SCAN+rVV10's value.", "zero_point_term_to_add_eV": {"r²SCAN+rVV10": -0.1}}, {"quantity": "reverse barrier", "definition": "The energy of the saddle less that of the path's end.", "eV": {"r²SCAN+rVV10": 1.11, "HSE06-D3(BJ)": 1.13, "rev-vdW-DF2": 1.05, "RPBE": 0.96}, "agreement": "The slab's 3 methods with dispersion span 0.08 eV, or 7% of r²SCAN+rVV10's value.", "zero_point_term_to_add_eV": {"r²SCAN+rVV10": -0.09}}, {"quantity": "reaction energy", "definition": "The energy of the path's end less that of the surface before the step. It's negative where the step releases energy. The product is the minimum in which this path ends, and may not be the lowest.", "eV": {"r²SCAN+rVV10": 0.08, "HSE06-D3(BJ)": 0.22, "rev-vdW-DF2": 0.02, "RPBE": 0.18}, "agreement": "The slab's 3 methods with dispersion agree on the sign, and span 0.20 eV. RPBE, without dispersion, has the same sign as r²SCAN+rVV10.", "zero_point_term_to_add_eV": {"r²SCAN+rVV10": -0.01}}], "rate_constants": {"about": "log₁₀ of rates in s⁻¹ over one saddle at one site, by harmonic transition-state theory. Each takes its method's energies, and r²SCAN+rVV10's quantum vibrations of the atoms that the zero-point terms cover, with those under 50 cm⁻¹ raised to that. The spread is that of the methods with dispersion. It isn't the whole error, since tunnelling, other paths, anharmonic motion and the other atoms' entropy are left out. None is given where a barrier is too low for the theory, or from a molecule that the method binds by under 3kT. They haven't been checked against measurements, and aren't rates of growth or etching.", "tables": [{"of": "From the surface before the step over the saddle.", "rates": [{"celsius": 400, "log10_per_second": {"r²SCAN+rVV10": 4.9, "HSE06-D3(BJ)": 3.6, "rev-vdW-DF2": 5.8, "RPBE": 5.2}, "spread_in_decades": 2.2}, {"celsius": 600, "log10_per_second": {"r²SCAN+rVV10": 6.8, "HSE06-D3(BJ)": 5.8, "rev-vdW-DF2": 7.5, "RPBE": 7.0}, "spread_in_decades": 1.7}, {"celsius": 800, "log10_per_second": {"r²SCAN+rVV10": 8.0, "HSE06-D3(BJ)": 7.2, "rev-vdW-DF2": 8.6, "RPBE": 8.2}, "spread_in_decades": 1.4}, {"celsius": 1000, "log10_per_second": {"r²SCAN+rVV10": 8.9, "HSE06-D3(BJ)": 8.2, "rev-vdW-DF2": 9.3, "RPBE": 9.0}, "spread_in_decades": 1.1}]}, {"of": "Backwards from the path's end over the saddle.", "rates": [{"celsius": 400, "log10_per_second": {"r²SCAN+rVV10": 5.5, "HSE06-D3(BJ)": 5.3, "rev-vdW-DF2": 5.9, "RPBE": 6.6}, "spread_in_decades": 0.6}, {"celsius": 600, "log10_per_second": {"r²SCAN+rVV10": 7.3, "HSE06-D3(BJ)": 7.2, "rev-vdW-DF2": 7.6, "RPBE": 8.2}, "spread_in_decades": 0.4}, {"celsius": 800, "log10_per_second": {"r²SCAN+rVV10": 8.5, "HSE06-D3(BJ)": 8.3, "rev-vdW-DF2": 8.7, "RPBE": 9.1}, "spread_in_decades": 0.4}, {"celsius": 1000, "log10_per_second": {"r²SCAN+rVV10": 9.2, "HSE06-D3(BJ)": 9.1, "rev-vdW-DF2": 9.5, "RPBE": 9.8}, "spread_in_decades": 0.4}]}]}, "notes": ["A separate search over sites and conformers found no product of this equation alone that lies more than 0.05 eV below this path's.", "Some of this surface's bare mixed dimers have Si up, as a row's tilts were started alternating. ", "HSE06-D3(BJ)'s values are less sure, since the program warned of the surface before the step, the saddle and the path's end (dispersion reference change)."], "states": {"about": "All of these are r²SCAN+rVV10's, unless a key names another method. An atom's number is its place in the cell, and a bonded neighbour is any atom within about 1.3 times the sum of the covalent radii, which at a saddle can be a mere contact. Energies count from the surface before the step, with any arriving gas far away. An imaginary wavenumber is from DFT's curvature along a direction that the optimiser's model gave, so its size is a lower limit. Stiff vibrations are the harmonic ones above 1300 cm⁻¹, of the atoms around the reacting bonds alone. Bader's charges are left out where their basins were doubtful, and on a slab with covalent bonds between like atoms, where their signs can mislead. Löwdin's are on another scale, and are too positive by the electrons that their orbitals miss, as their mean shows. A slab's gap and edges are those of the whole thin slab at its k-points, surface states and underside included, so they aren't the material's own. Those points omit Γ, so they can overstate even the slab's gap, and serve only to compare states. The dipole is the whole cell's, and is positive where its positive end is on top.", "in_order": [{"state": "the surface before the step", "is": "a minimum", "energy_eV": 0.0, "lengths_Å": {"H147–Si8": 4.13, "Si145–H147": 1.48}, "stiff_vibrations_per_cm": [2194], "bonded_neighbours_Å": {"Si8": "Ge24 2.34, Ge20 2.35, Ge7 2.43", "Si145": "H147 1.48, Cl146 2.05, Si12 2.31, Si11 2.32", "H147": "Si145 1.48"}, "loewdin_charges_e": {"Si8": 0.3, "Si145": 0.54, "H147": -0.05, "mean of all atoms": 0.04}, "gap_eV": {"r²SCAN+rVV10": 0.81, "HSE06-D3(BJ)": 1.2}, "band_edges_from_the_vacuum_eV": {"r²SCAN+rVV10": {"highest_filled": -5.27, "lowest_empty": -4.46}, "HSE06-D3(BJ)": {"highest_filled": -5.42, "lowest_empty": -4.23}}, "dipole_e_Å": -0.22}, {"state": "the path's start", "is": "a minimum", "energy_eV": 0.0, "lengths_Å": {"H147–Si8": 4.09, "Si145–H147": 1.48}}, {"state": "the saddle", "is": "a saddle", "energy_eV": 1.18, "lengths_Å": {"H147–Si8": 1.69, "Si145–H147": 2.03}, "angles_deg": {"Si145–H147–Si8": 132}, "imaginary_wavenumber_per_cm": 730, "bonded_neighbours_Å": {"Si8": "H147 1.69, Ge24 2.37, Ge20 2.44, Ge7 2.48", "Si145": "Cl146 2.07, Si12 2.30, Si11 2.40", "H147": "Si8 1.69"}, "loewdin_charges_e": {"Si8": 0.23, "Si145": 0.44, "H147": -0.06, "mean of all atoms": 0.04}, "gap_eV": {"r²SCAN+rVV10": 0.55, "HSE06-D3(BJ)": 0.83}, "dipole_e_Å": -0.28}, {"state": "the path's end", "is": "a minimum", "energy_eV": 0.08, "lengths_Å": {"H147–Si8": 1.5, "Si145–H147": 4.47}, "stiff_vibrations_per_cm": [2143], "bonded_neighbours_Å": {"Si8": "H147 1.50, Ge24 2.37, Ge20 2.38, Ge7 2.51", "Si145": "Cl146 2.09, Si12 2.32, Si11 2.33", "H147": "Si8 1.50"}, "loewdin_charges_e": {"Si8": 0.21, "Si145": 0.33, "H147": -0.05, "mean of all atoms": 0.04}, "gap_eV": {"r²SCAN+rVV10": 0.54, "HSE06-D3(BJ)": 0.78}, "dipole_e_Å": -0.26}]}, "structures": {"about": "Positions in Å of the reacting groups and the atoms that hold them, with the vacuum along +z. The slab is periodic in its plane, so two bonded atoms may be printed a cell apart. The minima and saddles are r²SCAN+rVV10's.", "the path's start": "Ge7 8.27 3.80 15.82; Si8 10.52 3.82 14.89; Si11 8.35 7.75 15.21; Si12 10.78 7.74 15.23; Ge20 11.45 1.84 14.03; Ge24 11.51 5.79 14.13; Si145 9.56 7.71 17.19; Cl146 9.63 9.27 18.53; H147 9.59 6.42 17.92", "the saddle": "Ge7 8.17 3.84 15.75; Si8 10.58 4.04 15.25; Si11 8.48 7.59 15.16; Si12 10.96 7.69 15.09; Ge20 11.43 2.01 14.21; Ge24 11.47 5.76 13.88; Si145 9.90 6.90 16.97; Cl146 10.01 7.94 18.76; H147 10.69 5.06 16.60", "the path's end": "Ge7 8.35 3.86 15.81; Si8 10.81 3.78 15.34; Si11 8.32 7.71 15.11; Si12 10.89 7.66 15.23; Ge20 11.44 1.87 14.07; Ge24 11.47 5.68 14.08; Si145 9.54 7.74 17.10; Cl146 9.51 9.68 17.89; H147 11.57 3.78 16.63"}, "run_times": ["relaxations with the learned potential PET-MAD and D3(BJ) (147 atoms): 51 s on 8 vCPUs (AMD EPYC).", "r²SCAN+rVV10 relaxation in our DFT code, with the learned potential PET-MAD choosing the steps, 15 runs (147 to 149 atoms): 68 to 869 s each on 16 vCPUs (AMD EPYC, Intel Xeon).", "r²SCAN+rVV10 single point in our DFT code, with a search for lower electronic states, 16 runs (147 atoms): 137 to 752 s each on 16 vCPUs (AMD EPYC, Intel Xeon, Intel Xeon 6975P-C).", "search for the step's paths with the learned potential PET-MAD and D3(BJ) (147 atoms): 2,261 s on 16 vCPUs (AMD EPYC).", "r²SCAN+rVV10 search for saddles and their ends in our DFT code, with the learned potential PET-MAD choosing the steps (147 atoms): 1,097 s on 16 vCPUs (AMD EPYC).", "rev-vdW-DF2 single point in our DFT code, with a search for lower electronic states (147 atoms): 168 s on 16 vCPUs (AMD EPYC).", "RPBE single point in our DFT code, with a search for lower electronic states (147 atoms): 87 s on 16 vCPUs (AMD EPYC).", "HSE06-D3(BJ) single point in our DFT code, with a search for lower electronic states (147 atoms): 32 s on one H100.", "rev-vdW-DF2 single points on 2 structures in our DFT code, with a search for lower electronic states (147 atoms): 201 s on 16 vCPUs (AMD EPYC).", "RPBE single points on 2 structures in our DFT code, with a search for lower electronic states (147 atoms): 218 s on 16 vCPUs (AMD EPYC).", "HSE06-D3(BJ) single points on 2 structures in our DFT code, with a search for lower electronic states (147 atoms): 62 s on one H100.", "r²SCAN+rVV10 force constants by finite differences in our DFT code, 3 runs (147 atoms): 829 to 1,910 s each on 16 vCPUs (AMD EPYC, Intel Xeon).", "search for the lowest product with the learned potential PET-MAD and D3(BJ) (147 atoms): 343 s on 16 vCPUs (AMD EPYC)."]}